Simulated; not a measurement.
{"formula": "GeSb2Te4", "space_group": "R-3m", "property": "band gap under pressure", "method": {"name": "r²SCAN+rVV10, from cells of slightly less and more volume with the shape and atoms relaxed, at 0 K", "program": "dft", "known_error": "In our tests of r²SCAN on nine mostly stiff crystals without moments, the gap's dE/d ln V was on average 1.0 eV from the measured one and its dE/dP 7 meV per GPa, though a soft crystal's error per GPa can be many times that."}, "notes": ["Its molecules, chains or layers are only weakly bound to one another, so the modulus, and any slope per GPa, is rough.", "The remaining notes are on the crystal's structure and ground state.", "Without spin–orbit coupling, a narrow gap in r²SCAN+rVV10 of a compound of Sb, Te, Hg or Tl can be too wide as well as too narrow.", "With spin–orbit coupling a gap in r²SCAN+rVV10 is usually too narrow, so it needn't be nearer the real one than the gap without."], "caution": "Some of these results are doubtful; see the notes after them.", "values": {"gap_slope_with_pressure_meV_per_GPa": -149, "gap_slope_with_log_volume_eV": 4.81, "least_direct_gap_slope_with_log_volume_eV": 6.92, "hydrostatic_bulk_modulus_GPa": 32.4}, "structure": {"cell": {"a": 4.26, "c": 41.376}, "sites": [["Ge", "3a", 0, 0, 0], ["Sb", "6c", 0, 0, 0.4224], ["Te", "6c", 0, 0, 0.1302], ["Te", "6c", 0, 0, 0.2928]], "relaxed_in": "r²SCAN+rVV10", "starting_structure": "a calculated one from the Alexandria database"}, "ground_state": {"method": "r²SCAN+rVV10", "program": "dft", "energy_above_hull_meV_per_atom": 8, "band_gap_eV": 0.33, "band_gap_with_spin_orbit_eV": 0.0, "magnetic_order": "none"}, "notes_on_the_results": {"notes": ["With 1% less and more volume (steps of 0.01 in ln V), and the shape and atoms relaxed, the pressure changes by +0.34 and −0.30 GPa, which is a bulk modulus of 32.4 GPa. Each 1% of volume changes a by 0.19% and c by 0.61%.", "The r²SCAN+rVV10 gap changes by −48 meV when squeezed and by +49 meV when stretched, so dE/d ln V is 4.81 eV and dE/dP is −148.5 meV per GPa.", "The least direct gap changes by −69 meV when squeezed and by +69 meV when stretched, so its dE/d ln V is 6.92 eV and its dE/dP is −213.8 meV per GPa.", "Spin–orbit coupling closes the gap in r²SCAN+rVV10, so these values, which leave it out, may be far off."]}, "run_times": {"this_property": ["r²SCAN+rVV10 relaxation in a fixed cell, 7 runs (7 atoms, 196 k-points): from 8 s (1 step) to 28 s (3 steps) on 16 vCPUs, summing to 1.9 min.", "r²SCAN+rVV10 single point with band energies, 3 runs (7 atoms, 121 k-points, bands at 27 k-points): 11 to 12 s each on 4 vCPUs (AMD EPYC), summing to 34 s.", "Together these used 33 vCPU-minutes."]}}